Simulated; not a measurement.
{"property": "core-level binding energies and their shifts (XPS)", "molecule": "InMe2(OiPr)", "molecule_name": "isopropoxodimethylindium", "structure_from": "One conformer of a single free molecule, which r²SCAN+rVV10 in our DFT code relaxed from the learned potential OrbMol's. Some such vapours are largely dimers, and some of these compounds may never have been made.", "series": ["Core levels of compounds of In, as free molecules, changing the ligands", "Core levels of the compounds MMe2(OiPr), as free molecules, changing the central atom M"], "definition": "A binding energy is the energy that takes one electron out of that atom's core shell, with the other electrons relaxed and the nuclei held, as in the main line of an X-ray photoelectron spectrum (XPS). It counts from the vacuum level. A shift is this line less the other, so that a positive one is a higher binding energy. Its initial-state part is the change in the depth of the shell's Kohn–Sham level without a hole, and its final-state part is the rest, which is negative where the hole is better screened. Satellites, multiplets and vibrations are left out.", "method": "Plane-wave PAW DFT in VASP 6.6.1, in r²SCAN, HSE06, RPBE and PBEsol, all on that one structure, with a cutoff of 450 eV, real-space projectors, Gaussian smearing of 0.05 eV and a cube 18 Å wide, with the Coulomb kernel cut off. The PAW files are In_d, C, H and O. Each energy is the difference of two self-consistent total energies, with and without the hole (ΔSCF). The hole is spherical and has no spin, and the rest of the core is frozen. The runs have no spin. The electron leaves the molecule. With a hole the bands' fillings are held, with few or no empty bands, so VASP's warnings of too few bands and of their order are expected. The energy is minimised until a step gains under 3 meV, or for at most 40 steps (twice, if those still gain over 30), in PBEsol from the ground state's orbitals, and then in each other functional from the last one's. That aims at the state which grows out of the ground state, though where the hole pulls an empty level down, electrons can drift into it. Charges are Bader's, from critic2, and count the hole's own. They're only a rough guide to a shift, since a hole makes its atom's basin swell, and the border between two atoms of one element moves easily.", "scale": "The calculation gives only differences, so each functional is made to match one measured line of each element, which no shift depends on: In 3d5/2 at 443.9 eV from the Fermi level in indium (as given by the X-Ray Data Booklet), with HSE06 made to match r²SCAN on InMe3 gas instead; C 1s at 290.84 eV in CH4 gas (as given by Wang and Chong, 2025); O 1s at 539.9 eV in H2O gas (as given by Ozaki et al., 2016). ", "known_errors": "Our lab check was on free molecules. r²SCAN missed 90 measured shifts between two gases or two atoms of one by 0.14 eV on average, or 7% of their mean size (HSE06 by 0.16 eV, RPBE by 0.21 eV and PBEsol by 0.17 eV), and by 0.8 at most, and had the right sign in 86 of the 86 of 0.2 eV or more. That met our own marks. It didn't cover all of this molecule's elements. The scale of In is set in a metallic crystal, and carries over to other materials less well. On such scales r²SCAN's binding energies of gases were off from measurements by -0.1 to +0.1 eV for Sn, -1.2 to -0.3 eV for Ti, -1.1 to -0.3 eV for Cr, +0.3 to +0.4 eV for Fe and +0.2 to +0.9 eV for Co (at most 0.3%), and no other element was tested. A distance between such a line and another element's has that error too, and shifts between like compounds should be surer. On the molecules by which we chose the PAW files, r²SCAN's shifts differed on average from those of all-electron PySCF, whose whole core relaxes, by 0.04 eV for In (2%; 3 molecules; 0.08 eV in the final-state part alone), 0.05 eV for C (1%; 10 molecules; 0.03 eV in the final-state part alone) and 0.03 eV for O (2%; 8 molecules; 0.05 eV in the final-state part alone). A line also depends on its structure: bonds 0.02 Å shorter moved one molecule's Hf 4f by 0.22 eV.", "lines": [{"line": "In 3d5/2", "atom": "In1", "which_is": "In bonded to O and 2 C", "atoms_like_it_with_itself": 1, "bond_lengths_ang": {"O": [2.02], "C": [2.14, 2.15]}, "binding_energy_eV": {"r²SCAN": 450.71, "HSE06": 450.75, "RPBE": 450.58, "PBEsol": 450.68}, "shifts": [{"from": "free InMe3's In bonded to 3 C", "eV": {"r²SCAN": 0.22, "HSE06": 0.26, "RPBE": 0.18, "PBEsol": 0.18}, "initial-state_part_in_r²SCAN_eV": 0.26, "final-state_part_in_r²SCAN_eV": -0.04}], "in_r²SCAN": {"bader_charge_without_and_with_the_hole_e": [1.32, 1.7]}}, {"line": "C 1s", "atom": "C2", "which_is": "C bonded to 3 H and In", "atoms_like_it_with_itself": 2, "bond_lengths_ang": {"H": [1.09, 1.09, 1.09], "In": [2.14]}, "binding_energy_eV": {"r²SCAN": 289.75, "HSE06": 289.79, "RPBE": 289.71, "PBEsol": 289.86}, "shifts": [{"from": "free CH4's C bonded to 4 H", "eV": {"r²SCAN": -1.09, "HSE06": -1.05, "RPBE": -1.13, "PBEsol": -0.98}, "initial-state_part_in_r²SCAN_eV": 0.29, "final-state_part_in_r²SCAN_eV": -1.38}], "in_r²SCAN": {"bader_charge_without_and_with_the_hole_e": [-0.38, -1.2], "range_of_the_like_atoms'_initial-state_shifts_from_this_one_eV": [0.0, 0.1]}}, {"line": "C 1s", "atom": "C3", "which_is": "C bonded to 3 H and C", "atoms_like_it_with_itself": 2, "bond_lengths_ang": {"H": [1.09, 1.09, 1.09], "C": [1.52]}, "binding_energy_eV": {"r²SCAN": 289.88, "HSE06": 289.87, "RPBE": 289.85, "PBEsol": 289.93}, "shifts": [{"from": "free CH4's C bonded to 4 H", "eV": {"r²SCAN": -0.96, "HSE06": -0.97, "RPBE": -0.99, "PBEsol": -0.91}, "initial-state_part_in_r²SCAN_eV": -0.24, "final-state_part_in_r²SCAN_eV": -0.72}], "in_r²SCAN": {"bader_charge_without_and_with_the_hole_e": [0.05, -1.1], "range_of_the_like_atoms'_initial-state_shifts_from_this_one_eV": [0.0, 0.21]}}, {"line": "C 1s", "atom": "C4", "which_is": "C bonded to H, O and 2 C", "atoms_like_it_with_itself": 1, "bond_lengths_ang": {"H": [1.11], "O": [1.41], "C": [1.52, 1.52]}, "binding_energy_eV": {"r²SCAN": 291.33, "HSE06": 291.36, "RPBE": 291.24, "PBEsol": 291.41}, "shifts": [{"from": "free CH4's C bonded to 4 H", "eV": {"r²SCAN": 0.49, "HSE06": 0.52, "RPBE": 0.4, "PBEsol": 0.57}, "initial-state_part_in_r²SCAN_eV": 1.51, "final-state_part_in_r²SCAN_eV": -1.02}], "in_r²SCAN": {"bader_charge_without_and_with_the_hole_e": [0.61, -0.53]}}, {"line": "O 1s", "atom": "O5", "which_is": "O bonded to C and In", "atoms_like_it_with_itself": 1, "bond_lengths_ang": {"C": [1.41], "In": [2.02]}, "binding_energy_eV": {"r²SCAN": 535.75, "HSE06": 535.7, "RPBE": 535.69, "PBEsol": 535.95}, "shifts": [{"from": "free H2O's O bonded to 2 H", "eV": {"r²SCAN": -4.15, "HSE06": -4.2, "RPBE": -4.21, "PBEsol": -3.96}, "initial-state_part_in_r²SCAN_eV": -1.48, "final-state_part_in_r²SCAN_eV": -2.67}], "in_r²SCAN": {"bader_charge_without_and_with_the_hole_e": [-1.19, -0.7]}}], "agreement_of_the_functionals": {"shifts_whose_sign_they_agree_on": 5, "shifts_whose_sign_they_disagree_on": 0, "their_mean_span": "0.15 eV, or 11% of the shifts' mean size"}, "structure": {"about": "In Å. The atoms with lines are numbered.", "atoms": ["In1 0.00 0.00 0.00", "C2 0.38 -2.04 0.53", "C3 2.88 2.03 -2.46", "C4 1.78 1.99 -1.42", "O5 1.64 0.65 -0.98", "C -1.53 1.51 0.16", "H -1.47 1.98 1.13", "H -1.36 2.26 -0.61", "H -2.52 1.08 0.04", "H 1.36 -2.31 0.14", "H -0.38 -2.70 0.10", "H 0.36 -2.17 1.61", "C 2.10 2.91 -0.24", "H 3.82 1.70 -2.02", "H 2.64 1.36 -3.29", "H 3.02 3.04 -2.86", "H 0.85 2.34 -1.89", "H 3.01 2.57 0.25", "H 1.28 2.89 0.49", "H 2.23 3.94 -0.57"]}, "run_times": ["the ground state of a molecule in VASP, in PBEsol and then RPBE and then r²SCAN and then HSE06 (20 atoms): 527 s on 16 vCPUs (AMD EPYC).", "a core hole of a molecule in VASP, in PBEsol and then RPBE and then r²SCAN and then HSE06, 5 runs (20 atoms): 225 to 328 s each on 16 vCPUs (AMD EPYC, Intel Xeon)."]}